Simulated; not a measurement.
{"material": "amorphous Nb₀.₉B₀.₁O₂.₄ on SiGe", "family": "amorphous insulators on silicon, germanium and other cubic channels", "design": {"channel": "SiGe", "host": "Nb", "guest": "B", "share": 0.1, "nitrogen": 0}, "what": "one periodic stack of amorphous Nb₀.₉B₀.₁O₂.₄ and SiGe(001), with two interfaces", "formula": "Nb31B3Ge44O98Si44", "method": "A stack is periodic, with two abrupt interfaces on SiGe(001), and has no native oxide, interlayer, hydrogen or fixed charge. The insulator has just enough extra anions to take the electrons of the faces' cut bonds. The channel is an unstrained, ordered cell of eight atoms, and not a random alloy. The insulator was melted and quenched between the faces by the learned potential PET-MAD, with every mass set to 25 u, under restraints that keep the channel whole, its back bonds free of anions, the anions apart and the film unpolarised. Then r²SCAN relaxed it for up to about eight steps at one k-point, with the channel's inner planes held, and lined up the two sides by the potentials at their atoms. The insulator's edges are medians over 6 cells of the glass alone, which PET-MAD quenched and r²SCAN relaxed. They are from PBE0 with 1/ε∞ of exact exchange, in one snapshot of PET-MAD's zero-point and 300 K vibrations. The channel's edges are HSE06's at r²SCAN's lattice, with the valence edge raised as spin–orbit coupling raises r²SCAN's. The code is our DFT code, but for the channel's lattice and spin–orbit shift and the glass's ε∞, which are VASP's.", "check_against_measurements": {"summary": "This method failed its check, against internal photoemission from one group on 12 channels and photoemission from seven groups on silicon. Between channels, a change in the insulator's conduction edge over the channel's valence edge was 0.68 eV off (root mean square), where 0.5 was allowed and predicting no change gives 0.70. A change of insulator was 0.69 eV off for electrons, against 0.64, and 0.87 for holes, against 0.92. Without silica, both were about twice as far off as predicting no change. Against internal photoemission, the conduction edges of insulators other than silica lay 0.5 eV too low on silicon, on average, and 0.5 eV too high on germanium. Barriers for holes were 0.7 eV too high on average, and Al₂O₃'s and HfO₂'s on silicon 0.9 to 2.3 eV too high. Nine of the alloy channels weren't compared, SiGe among them. The channel's gap, which the barrier for electrons subtracts, is unchecked, as are the density, the permittivity and the bonds.", "properties": {}}, "caveats": ["The potential feels no long-range field, and it sets where the ions near the interface end up, and so the interface's dipole. Melting eight pairs again in r²SCAN moved their mean barriers by up to 0.7 eV, and the standard errors leave that out.", "A stack has a gap if r²SCAN gives it over 0.3 eV at its one k-point. The others are averaged in, and the mean is unsound if they are the majority.", "By our own rule, a cell is partly crystallised if its cations' strongest Bragg peak is over half a perfect crystal's. Glassy ones have 0.15 to 0.4 of it, and some lie between.", "The hybrid's gaps of these glasses can miss those of real films by about 2 eV either way. Silica's is 9.9 eV against a measured 8.9 (Afanas'ev and Stesmans, 2000)."], "this_stack": {"electron_barrier_ev": null, "hole_barrier_ev": null, "r2scan_gap_at_one_k_point_ev": 0.115}, "mean_of_all_stacks": {"electron_barrier_ev": null, "hole_barrier_ev": null, "percent_with_a_gap": 40.0}, "partly_crystallised": false, "strongest_bragg_peak_of_the_cations": 0.314, "mean_atom_of_the_channel_faces": {"bonds_to_insulator_anions": 2.125, "bonds_to_insulator_cations": 0.062, "bonds_along_the_face": 0.0, "share_with_under_four_bonds": 0.0}, "largest_force_left_ev_angstrom": 0.204, "quench_ps": 14.1, "structure_from_learned_potential": {"lattice_angstrom": [[11.106, 0.0, 0.0], [0.0, 11.106, 0.0], [0.0, 0.0, 35.897]], "sites_fractional": [["Si", 0.9999, 0.9698, 0.3885], ["Ge", 0.2783, 0.2624, 0.3833], ["Si", 0.0223, 0.5282, 0.3865], ["Ge", 0.2277, 0.7377, 0.3852], ["Si", 0.5191, 0.0283, 0.3847], ["Ge", 0.7382, 0.2248, 0.3868], ["Si", 0.4845, 0.4687, 0.3895], ["Ge", 0.7768, 0.7818, 0.3844], ["Si", 0.1232, 0.3786, 0.3504], ["Ge", 0.3898, 0.1297, 0.3428], ["Si", 0.1207, 0.8718, 0.3443], ["Ge", 0.386, 0.6221, 0.3519], ["Si", 0.6251, 0.373, 0.3493], ["Ge", 0.8927, 0.1188, 0.3508], ["Si", 0.6226, 0.8829, 0.3484], ["Ge", 0.8848, 0.6303, 0.3471], ["Si", 0.0056, 0.2515, 0.3111], ["Ge", 0.2496, 0.0028, 0.3091], ["Si", 0.0024, 0.75, 0.3068], ["Ge", 0.2503, 0.5028, 0.3111], ["Si", 0.5106, 0.2563, 0.3071], ["Ge", 0.752, 0.0048, 0.3102], ["Si", 0.5042, 0.7503, 0.3113], ["Ge", 0.7487, 0.5029, 0.3111], ["Si", 0.1223, 0.125, 0.2707], ["Ge", 0.3778, 0.375, 0.2707], ["Si", 0.1223, 0.625, 0.2707], ["Ge", 0.3778, 0.875, 0.2707], ["Si", 0.6223, 0.125, 0.2707], ["Ge", 0.8778, 0.375, 0.2707], ["Si", 0.6223, 0.625, 0.2707], ["Ge", 0.8778, 0.875, 0.2707], ["Si", 0.0027, 0.0, 0.232], ["Ge", 0.2472, 0.25, 0.232], ["Si", 0.0027, 0.5, 0.232], ["Ge", 0.2472, 0.75, 0.232], ["Si", 0.5027, 0.0, 0.232], ["Ge", 0.7472, 0.25, 0.232], ["Si", 0.5027, 0.5, 0.232], ["Ge", 0.7472, 0.75, 0.232], ["Si", 0.1223, 0.375, 0.1934], ["Ge", 0.3778, 0.125, 0.1934], ["Si", 0.1223, 0.875, 0.1934], ["Ge", 0.3778, 0.625, 0.1934], ["Si", 0.6223, 0.375, 0.1934], ["Ge", 0.8778, 0.125, 0.1934], ["Si", 0.6223, 0.875, 0.1934], ["Ge", 0.8778, 0.625, 0.1934], ["Si", 0.0027, 0.25, 0.1547], ["Ge", 0.2472, 0.0, 0.1547], ["Si", 0.0027, 0.75, 0.1547], ["Ge", 0.2472, 0.5, 0.1547], ["Si", 0.5027, 0.25, 0.1547], ["Ge", 0.7472, 0.0, 0.1547], ["Si", 0.5027, 0.75, 0.1547], ["Ge", 0.7472, 0.5, 0.1547], ["Si", 0.1223, 0.125, 0.116], ["Ge", 0.3778, 0.375, 0.116], ["Si", 0.1223, 0.625, 0.116], ["Ge", 0.3778, 0.875, 0.116], ["Si", 0.6223, 0.125, 0.116], ["Ge", 0.8778, 0.375, 0.116], ["Si", 0.6223, 0.625, 0.116], ["Ge", 0.8778, 0.875, 0.116], ["Si", 0.0023, 0.9997, 0.0768], ["Ge", 0.2537, 0.2462, 0.0769], ["Si", 0.0048, 0.4995, 0.0767], ["Ge", 0.2491, 0.7495, 0.0765], ["Si", 0.4953, 0.9983, 0.0742], ["Ge", 0.7392, 0.2591, 0.0804], ["Si", 0.4949, 0.5052, 0.0786], ["Ge", 0.7507, 0.7468, 0.0748], ["Si", 0.1319, 0.3754, 0.0404], ["Ge", 0.3737, 0.1285, 0.0322], ["Si", 0.121, 0.8704, 0.0369], ["Ge", 0.3952, 0.6422, 0.0377], ["Si", 0.6101, 0.3761, 0.0419], ["Ge", 0.872, 0.1389, 0.045], ["Si", 0.6072, 0.8584, 0.0367], ["Ge", 0.8915, 0.6247, 0.0346], ["Si", 0.0106, 0.2432, 0.0061], ["Ge", 0.223, 0.0054, 0.9927], ["Si", 0.0398, 0.7239, 0.9932], ["Ge", 0.2508, 0.5175, 0.0024], ["Si", 0.5359, 0.2317, 0.9976], ["Ge", 0.7308, 0.0157, 0.0108], ["Si", 0.57, 0.739, 0.98], ["Ge", 0.7334, 0.506, 0.0041], ["Nb", 0.1035, 0.8082, 0.9024], ["O", 0.9412, 0.9163, 0.7371], ["B", 0.3348, 0.2842, 0.8459], ["O", 0.1767, 0.5595, 0.8271], ["O", 0.6415, 0.265, 0.5649], ["O", 0.1002, 0.7846, 0.5599], ["O", 0.7908, 0.5205, 0.477], ["O", 0.8211, 0.4371, 0.5944], ["O", 0.5537, 0.5199, 0.4255], ["O", 0.0619, 0.111, 0.9913], ["O", 0.0398, 0.6766, 0.8784], ["O", 0.4293, 0.8525, 0.6838], ["O", 0.8333, 0.316, 0.5137], ["Nb", 0.3246, 0.3123, 0.9292], ["Nb", 0.2855, 0.7649, 0.6785], ["B", 0.4292, 0.2257, 0.6713], ["Nb", 0.4115, 0.8399, 0.9338], ["O", 0.7251, 0.8007, 0.7155], ["O", 0.7917, 0.267, 0.4313], ["O", 0.1394, 0.621, 0.9842], ["O", 0.009, 0.7862, 0.9527], ["O", 0.6386, 0.1305, 0.9877], ["Nb", 0.5554, 0.6357, 0.7936], ["O", 0.236, 0.6991, 0.7298], ["Nb", 0.0344, 0.5178, 0.8509], ["O", 0.0473, 0.1784, 0.8792], ["O", 0.091, 0.0047, 0.4218], ["O", 0.2621, 0.1636, 0.422], ["Nb", 0.5781, 0.1436, 0.7393], ["O", 0.5634, 0.7314, 0.8304], ["O", 0.0991, 0.7245, 0.7838], ["O", 0.3008, 0.0131, 0.4875], ["O", 0.9961, 0.2751, 0.7483], ["O", 0.8391, 0.9442, 0.9798], ["Nb", 0.7268, 0.1221, 0.8106], ["Nb", 0.7431, 0.4385, 0.6406], ["O", 0.1782, 0.4522, 0.7556], ["O", 0.0289, 0.9742, 0.6129], ["O", 0.5488, 0.4902, 0.7106], ["O", 0.8444, 0.9162, 0.6557], ["O", 0.1712, 0.9521, 0.763], ["Nb", 0.8204, 0.9702, 0.7028], ["O", 0.873, 0.5384, 0.8314], ["O", 0.7367, 0.0533, 0.7638], ["O", 0.1464, 0.9693, 0.9473], ["O", 0.343, 0.6055, 0.6701], ["Nb", 0.8582, 0.9934, 0.6045], ["O", 0.28, 0.2326, 0.5345], ["O", 0.4957, 0.9856, 0.7516], ["O", 0.3272, 0.355, 0.8779], ["O", 0.9738, 0.3298, 0.9706], ["Nb", 0.1369, 0.3067, 0.7811], ["O", 0.8755, 0.1573, 0.5804], ["O", 0.361, 0.9345, 0.9716], ["O", 0.6158, 0.473, 0.8086], ["O", 0.0304, 0.3308, 0.47], ["O", 0.6156, 0.0485, 0.8404], ["O", 0.1372, 0.9096, 0.8598], ["O", 0.1025, 0.0991, 0.8074], ["O", 0.8887, 0.8851, 0.4015], ["O", 0.6637, 0.631, 0.9814], ["O", 0.0582, 0.433, 0.8942], ["O", 0.6485, 0.0122, 0.6993], ["O", 0.3832, 0.5961, 0.7886], ["O", 0.7409, 0.4058, 0.9661], ["O", 0.6595, 0.2914, 0.6374], ["O", 0.83, 0.456, 0.7444], ["O", 0.9327, 0.4744, 0.417], ["O", 0.4528, 0.1458, 0.643], ["Nb", 0.6599, 0.61, 0.459], ["Nb", 0.336, 0.0908, 0.5361], ["O", 0.1733, 0.2608, 0.9355], ["O", 0.5955, 0.4416, 0.8964], ["O", 0.5066, 0.3043, 0.9587], ["Nb", 0.2229, 0.6018, 0.7765], ["O", 0.3915, 0.3387, 0.6612], ["O", 0.3894, 0.1537, 0.9186], ["O", 0.6272, 0.1771, 0.9025], ["O", 0.7865, 0.289, 0.808], ["O", 0.5806, 0.6696, 0.4953], ["O", 0.4375, 0.694, 0.9634], ["O", 0.9653, 0.9406, 0.9002], ["O", 0.4554, 0.933, 0.8904], ["O", 0.882, 0.1262, 0.6963], ["O", 0.2091, 0.1643, 0.7564], ["O", 0.2698, 0.3126, 0.8152], ["O", 0.4522, 0.1993, 0.7075], ["Nb", 0.5523, 0.8689, 0.7206], ["O", 0.7745, 0.575, 0.6752], ["Nb", 0.8027, 0.6384, 0.7229], ["O", 0.2506, 0.7838, 0.6278], ["O", 0.829, 0.8928, 0.5704], ["Nb", 0.8032, 0.2956, 0.5621], ["Nb", 0.2644, 0.999, 0.4371], ["O", 0.7157, 0.7348, 0.4271], ["Nb", 0.8856, 0.3756, 0.4606], ["O", 0.2539, 0.8296, 0.425], ["B", 0.1653, 0.068, 0.775], ["Nb", 0.4675, 0.49, 0.6694], ["Nb", 0.8646, 0.2883, 0.7159], ["Nb", 0.1534, 0.8786, 0.5934], ["O", 0.2632, 0.7684, 0.9127], ["O", 0.2446, 0.001, 0.5696], ["O", 0.7002, 0.257, 0.7227], ["O", 0.3076, 0.4483, 0.9613], ["Nb", 0.0841, 0.824, 0.7406], ["O", 0.4272, 0.9857, 0.4171], ["O", 0.3804, 0.3743, 0.4012], ["O", 0.5866, 0.8422, 0.9478], ["O", 0.9567, 0.686, 0.7234], ["O", 0.1431, 0.8537, 0.6903], ["O", 0.7287, 0.6317, 0.7727], ["O", 0.5231, 0.7352, 0.7488], ["Nb", 0.5742, 0.161, 0.6054], ["Nb", 0.7758, 0.4555, 0.7969], ["O", 0.5736, 0.2025, 0.7857], ["O", 0.8761, 0.3667, 0.6706], ["Nb", 0.4977, 0.0943, 0.8811], ["O", 0.4046, 0.1826, 0.8456], ["O", 0.9049, 0.1397, 0.9354], ["Nb", 0.9695, 0.9993, 0.9515], ["O", 0.1227, 0.624, 0.4011], ["O", 0.6232, 0.1181, 0.3998], ["O", 0.0339, 0.3711, 0.8178], ["O", 0.8352, 0.3354, 0.9003], ["O", 0.8687, 0.0472, 0.8329], ["Nb", 0.9849, 0.2933, 0.9188], ["O", 0.5873, 0.5179, 0.6327], ["Nb", 0.0248, 0.0414, 0.8531], ["O", 0.681, 0.045, 0.6141], ["O", 0.4825, 0.0965, 0.5647], ["Nb", 0.668, 0.3367, 0.9231]]}, "structure_after_r2scan": {"lattice_angstrom": [[11.106, 0.0, 0.0], [0.0, 11.106, 0.0], [0.0, 0.0, 35.897]], "sites_fractional": [["Si", 0.9967, 0.9694, 0.3869], ["Ge", 0.2798, 0.2654, 0.3816], ["Si", 0.0252, 0.5245, 0.3864], ["Ge", 0.2249, 0.7359, 0.3844], ["Si", 0.5186, 0.0282, 0.383], ["Ge", 0.7338, 0.2243, 0.3868], ["Si", 0.4823, 0.47, 0.3884], ["Ge", 0.7753, 0.7827, 0.3848], ["Si", 0.1237, 0.3772, 0.3496], ["Ge", 0.3885, 0.1304, 0.3418], ["Si", 0.1185, 0.8688, 0.3439], ["Ge", 0.3847, 0.6243, 0.3519], ["Si", 0.6235, 0.3719, 0.3494], ["Ge", 0.8896, 0.1214, 0.3512], ["Si", 0.6233, 0.8809, 0.3483], ["Ge", 0.8828, 0.6284, 0.3486], ["Si", 0.0042, 0.2509, 0.3106], ["Ge", 0.2478, 0.0004, 0.3088], ["Si", 0.9993, 0.7472, 0.3068], ["Ge", 0.2507, 0.503, 0.3108], ["Si", 0.5105, 0.2566, 0.3065], ["Ge", 0.7522, 0.0044, 0.3101], ["Si", 0.5038, 0.7502, 0.3107], ["Ge", 0.7481, 0.5014, 0.3109], ["Si", 0.1223, 0.125, 0.2707], ["Ge", 0.3778, 0.375, 0.2707], ["Si", 0.1223, 0.625, 0.2707], ["Ge", 0.3778, 0.875, 0.2707], ["Si", 0.6223, 0.125, 0.2707], ["Ge", 0.8778, 0.375, 0.2707], ["Si", 0.6223, 0.625, 0.2707], ["Ge", 0.8778, 0.875, 0.2707], ["Si", 0.0027, 0.0, 0.232], ["Ge", 0.2472, 0.25, 0.232], ["Si", 0.0027, 0.5, 0.232], ["Ge", 0.2472, 0.75, 0.232], ["Si", 0.5027, 0.0, 0.232], ["Ge", 0.7472, 0.25, 0.232], ["Si", 0.5027, 0.5, 0.232], ["Ge", 0.7472, 0.75, 0.232], ["Si", 0.1223, 0.375, 0.1934], ["Ge", 0.3778, 0.125, 0.1934], ["Si", 0.1223, 0.875, 0.1934], ["Ge", 0.3778, 0.625, 0.1934], ["Si", 0.6223, 0.375, 0.1934], ["Ge", 0.8778, 0.125, 0.1934], ["Si", 0.6223, 0.875, 0.1934], ["Ge", 0.8778, 0.625, 0.1934], ["Si", 0.0027, 0.25, 0.1547], ["Ge", 0.2472, 0.0, 0.1547], ["Si", 0.0027, 0.75, 0.1547], ["Ge", 0.2472, 0.5, 0.1547], ["Si", 0.5027, 0.25, 0.1547], ["Ge", 0.7472, 0.0, 0.1547], ["Si", 0.5027, 0.75, 0.1547], ["Ge", 0.7472, 0.5, 0.1547], ["Si", 0.1223, 0.125, 0.116], ["Ge", 0.3778, 0.375, 0.116], ["Si", 0.1223, 0.625, 0.116], ["Ge", 0.3778, 0.875, 0.116], ["Si", 0.6223, 0.125, 0.116], ["Ge", 0.8778, 0.375, 0.116], ["Si", 0.6223, 0.625, 0.116], ["Ge", 0.8778, 0.875, 0.116], ["Si", 0.0006, 0.0014, 0.077], ["Ge", 0.2521, 0.2471, 0.0771], ["Si", 0.0024, 0.4999, 0.0768], ["Ge", 0.2501, 0.7484, 0.0765], ["Si", 0.4938, 0.9998, 0.075], ["Ge", 0.7401, 0.2578, 0.0808], ["Si", 0.494, 0.5042, 0.0787], ["Ge", 0.7499, 0.7479, 0.0757], ["Si", 0.1275, 0.3734, 0.0403], ["Ge", 0.3694, 0.128, 0.0318], ["Si", 0.116, 0.8676, 0.0378], ["Ge", 0.3934, 0.6374, 0.0367], ["Si", 0.6077, 0.3711, 0.0428], ["Ge", 0.8715, 0.1401, 0.0439], ["Si", 0.609, 0.8634, 0.0385], ["Ge", 0.8849, 0.6223, 0.0346], ["Si", 0.0096, 0.242, 0.0047], ["Ge", 0.2209, 0.997, 0.9941], ["Si", 0.0344, 0.7208, 0.9954], ["Ge", 0.2452, 0.515, 0.004], ["Si", 0.5314, 0.2297, 0.9985], ["Ge", 0.7268, 0.0185, 0.0117], ["Si", 0.5469, 0.7267, 0.9885], ["Ge", 0.7267, 0.5011, 0.0058], ["Nb", 0.1094, 0.814, 0.9076], ["O", 0.9223, 0.9023, 0.7382], ["B", 0.3092, 0.2793, 0.8473], ["O", 0.1658, 0.557, 0.8259], ["O", 0.6019, 0.2474, 0.5656], ["O", 0.0712, 0.7538, 0.5805], ["O", 0.7805, 0.5216, 0.4769], ["O", 0.775, 0.4363, 0.5929], ["O", 0.5507, 0.5227, 0.4248], ["O", 0.0639, 0.1106, 0.9891], ["O", 0.0366, 0.6769, 0.882], ["O", 0.4236, 0.8199, 0.6915], ["O", 0.7873, 0.3117, 0.5132], ["Nb", 0.3127, 0.3106, 0.9295], ["Nb", 0.2689, 0.762, 0.6776], ["B", 0.4097, 0.2256, 0.6735], ["Nb", 0.4212, 0.8377, 0.9356], ["O", 0.7116, 0.794, 0.717], ["O", 0.7892, 0.2655, 0.4314], ["O", 0.1354, 0.6202, 0.9855], ["O", 0.0015, 0.7826, 0.9549], ["O", 0.6344, 0.1301, 0.9872], ["Nb", 0.5609, 0.6249, 0.8022], ["O", 0.2389, 0.7058, 0.7322], ["Nb", 0.0229, 0.5375, 0.8531], ["O", 0.0275, 0.1721, 0.8765], ["O", 0.0883, 0.006, 0.4203], ["O", 0.2593, 0.1643, 0.4198], ["Nb", 0.5675, 0.1449, 0.7398], ["O", 0.5823, 0.7015, 0.8423], ["O", 0.0918, 0.7232, 0.7837], ["O", 0.3001, 0.0176, 0.4849], ["O", 0.0018, 0.2957, 0.7378], ["O", 0.8328, 0.9407, 0.9806], ["Nb", 0.7147, 0.1101, 0.8119], ["Nb", 0.709, 0.4307, 0.6407], ["O", 0.1971, 0.4583, 0.7553], ["O", 0.011, 0.9882, 0.6153], ["O", 0.4724, 0.5184, 0.7134], ["O", 0.8286, 0.9199, 0.6571], ["O", 0.1533, 0.9513, 0.7548], ["Nb", 0.8048, 0.968, 0.7046], ["O", 0.8599, 0.5442, 0.8358], ["O", 0.7232, 0.0449, 0.7643], ["O", 0.1409, 0.9593, 0.9469], ["O", 0.2887, 0.6053, 0.6597], ["Nb", 0.8402, 0.9996, 0.6052], ["O", 0.2583, 0.2164, 0.5387], ["O", 0.4774, 0.9923, 0.7523], ["O", 0.3187, 0.3534, 0.8782], ["O", 0.9674, 0.326, 0.969], ["Nb", 0.1215, 0.3236, 0.7786], ["O", 0.8466, 0.1608, 0.5807], ["O", 0.3555, 0.9305, 0.972], ["O", 0.6249, 0.4603, 0.8108], ["O", 0.0039, 0.3328, 0.4827], ["O", 0.5933, 0.0435, 0.8382], ["O", 0.1343, 0.9079, 0.8638], ["O", 0.0739, 0.0573, 0.8066], ["O", 0.8867, 0.886, 0.4017], ["O", 0.6485, 0.6248, 0.986], ["O", 0.0442, 0.4233, 0.8886], ["O", 0.633, 0.0066, 0.7015], ["O", 0.3843, 0.6053, 0.7963], ["O", 0.7324, 0.4065, 0.9658], ["O", 0.6337, 0.2851, 0.6378], ["O", 0.8159, 0.4427, 0.7464], ["O", 0.9461, 0.466, 0.4193], ["O", 0.431, 0.1435, 0.6458], ["Nb", 0.6519, 0.615, 0.4583], ["Nb", 0.3105, 0.0733, 0.5352], ["O", 0.1612, 0.2588, 0.9325], ["O", 0.5808, 0.4516, 0.8997], ["O", 0.4993, 0.3005, 0.9592], ["Nb", 0.2294, 0.6083, 0.7784], ["O", 0.3616, 0.3351, 0.6635], ["O", 0.3774, 0.1494, 0.9195], ["O", 0.6094, 0.186, 0.898], ["O", 0.7838, 0.2739, 0.8114], ["O", 0.5707, 0.6726, 0.4948], ["O", 0.4288, 0.6855, 0.9615], ["O", 0.9561, 0.9368, 0.902], ["O", 0.4593, 0.9327, 0.8918], ["O", 0.8716, 0.1218, 0.7002], ["O", 0.1772, 0.1649, 0.761], ["O", 0.2302, 0.309, 0.8195], ["O", 0.4392, 0.2051, 0.7096], ["Nb", 0.5415, 0.8642, 0.7269], ["O", 0.7376, 0.5549, 0.6816], ["Nb", 0.7851, 0.6327, 0.7253], ["O", 0.2623, 0.8421, 0.6317], ["O", 0.82, 0.8957, 0.5714], ["Nb", 0.7631, 0.2921, 0.5609], ["Nb", 0.2618, 0.9995, 0.4341], ["O", 0.712, 0.7409, 0.4283], ["Nb", 0.8752, 0.3805, 0.4609], ["O", 0.2507, 0.8293, 0.4242], ["B", 0.138, 0.0578, 0.7738], ["Nb", 0.4187, 0.4947, 0.6689], ["Nb", 0.8554, 0.2918, 0.7129], ["Nb", 0.132, 0.8834, 0.5975], ["O", 0.2644, 0.7688, 0.9144], ["O", 0.1973, 0.9707, 0.5573], ["O", 0.6899, 0.2536, 0.7213], ["O", 0.296, 0.4426, 0.9618], ["Nb", 0.0667, 0.8119, 0.7396], ["O", 0.4239, 0.9841, 0.4146], ["O", 0.3786, 0.3763, 0.4015], ["O", 0.5789, 0.8364, 0.9566], ["O", 0.9425, 0.6713, 0.7246], ["O", 0.1104, 0.8189, 0.687], ["O", 0.7268, 0.6263, 0.7753], ["O", 0.5313, 0.7537, 0.7638], ["Nb", 0.543, 0.1422, 0.6053], ["Nb", 0.7876, 0.4393, 0.8001], ["O", 0.5682, 0.205, 0.7859], ["O", 0.8549, 0.3619, 0.6667], ["Nb", 0.4797, 0.0966, 0.8805], ["O", 0.3772, 0.177, 0.8447], ["O", 0.8967, 0.1354, 0.9362], ["Nb", 0.9627, 0.9958, 0.9534], ["O", 0.1243, 0.6206, 0.4016], ["O", 0.6206, 0.1165, 0.4004], ["O", 0.9966, 0.3922, 0.806], ["O", 0.8215, 0.3326, 0.9007], ["O", 0.847, 0.0283, 0.8357], ["Nb", 0.9703, 0.2868, 0.9173], ["O", 0.5529, 0.5132, 0.6376], ["Nb", 0.0065, 0.0266, 0.8546], ["O", 0.6592, 0.0366, 0.6159], ["O", 0.447, 0.0637, 0.5696], ["Nb", 0.6519, 0.3409, 0.9241]]}, "definitions": "The barrier for holes is the channel's valence edge less the insulator's, and that for electrons is the insulator's conduction edge less the channel's. By our own rule, the glass's valence edge passes over one filled level for every 20 anions, which in oxides usually puts it 0.2 to 0.7 eV under the highest, and with nitrogen can put it further. Its conduction edge passes over up to as many empty levels that are spread over fewer than ten atoms.", "notes_on_the_results": {"why_null": "Most of this design's stacks have no gap, so charge can cross their interfaces and pin the line-up. The mean barriers are left null, as are those of each stack with no gap."}, "run_times": ["r²SCAN and HSE06 on the channel's crystal in our DFT code (8 atoms): 40 s on 16 vCPUs (AMD EPYC).", "melt, quench and vibrations of the glass with PET-MAD, 6 runs (102 atoms): 2,247 to 5,126 s each on 4 vCPUs (AMD EPYC).", "r²SCAN relaxation of the glass in our DFT code, 6 runs (102 atoms): 232 to 1,225 s each on 16 vCPUs (AMD EPYC, Intel Xeon).", "levels of the glass in our DFT code, once with HSE06 and twice with dielectric-dependent PBE0, 6 runs (102 atoms): 323 to 608 s each on 16 vCPUs (AMD EPYC, Intel Xeon).", "melt and quench of the insulator on the channel with PET-MAD, 10 runs (220 atoms): 597 to 1,780 s each on 16 vCPUs (AMD EPYC, Intel Xeon).", "r²SCAN relaxation of the stack in our DFT code, 10 runs (220 atoms): 299 to 1,077 s each on 16 vCPUs (AMD EPYC, Intel Xeon)."]}